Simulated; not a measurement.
{"formula": "Hf3GeN2", "space_group": "P6_3/mmc", "property": "electric field gradients and quadrupole couplings", "method": {"name": "r²SCAN", "program": "dft", "known_error": "In our tests on 74 crystals, 83 quadrupole couplings of various elements lay typically 10% from the measured ones, and within 25% four times in five, though small ones can be far off."}, "notes": ["The gradients are for atoms at rest. Vzz is the tensor's principal value of largest size. A coupling is the size of eQVzz/h, for the isotope's tabulated quadrupole moment Q (Stone, IAEA, INDC(NDS)-0833, 2021). A site's number counts its element's sites in the structure's order.", "Spin–orbit coupling is left out, which can move the gradients at and beside Hf. In our tests it moved some heavy elements' by next to nothing, and Bi's in Bi₂Se₃ by over half."], "caution": "Some of these results are doubtful; see the notes after them.", "structure": {"cell": {"a": 3.182, "c": 19.034}, "sites": [["Hf", "2a", 0, 0, 0], ["Hf", "4f", "1/3", "2/3", 0.138], ["Ge", "2b", 0, 0, 0.25], ["N", "4f", "1/3", "2/3", 0.5673]], "relaxed_in": "r²SCAN", "starting_structure": "a calculated one from the Open Quantum Materials Database"}, "values": {"sites": {"Hf1": {"Vzz_1e21_V_per_m2": 0.05, "asymmetry": 0.0, "isotope": "177Hf", "quadrupole_coupling_size_MHz": 3.72, "highest_NQR_line_MHz": 0.796}, "Hf2": {"Vzz_1e21_V_per_m2": 2.66, "asymmetry": 0.0, "isotope": "177Hf", "quadrupole_coupling_size_MHz": 217, "highest_NQR_line_MHz": 46.5}, "Ge": {"Vzz_1e21_V_per_m2": -17.7, "asymmetry": 0.0, "isotope": "73Ge", "quadrupole_coupling_size_MHz": 84.0, "highest_NQR_line_MHz": 14.0}, "N": {"Vzz_1e21_V_per_m2": -0.21, "asymmetry": 0.0, "Vzz_axis": "along c", "isotope": "14N", "quadrupole_coupling_size_MHz": 0.102, "highest_NQR_line_MHz": 0.076}}}, "ground_state": {"method": "r²SCAN", "program": "dft", "energy_above_hull_meV_per_atom": 97, "magnetic_order": "none"}, "notes_on_the_results": {"notes": ["At N, a coarser mesh of k-points changes the gradient by 9%.", "By Löwdin's projections, N's p orbital along the axis of Vzz holds 1.41 electrons, and the two across it 1.40 each on average. These counts move charge from anions to cations, so they compare only between sites with like neighbours, and to about 0.03 electron. In our tests an imbalance of under 0.2 electron followed the gradient poorly.", "At Hf1, Hf2 and Ge, a coarser mesh of k-points may change the gradient by up to a quarter, or by 0.04 × 10²¹ V/m² where it is small."]}, "run_times": {"this_property": ["r²SCAN single point with electric field gradients (12 atoms, 1,600 k-points): 14 s on 16 vCPUs (AMD EPYC).", "r²SCAN single point with electric field gradients (12 atoms, 768 k-points): 25 s on 4 vCPUs (AMD EPYC).", "r²SCAN single point (12 atoms, 768 k-points): 36 s on 4 vCPUs (AMD EPYC).", "Together these used 7.8 vCPU-minutes."]}}